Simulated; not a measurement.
{"formula": "Sc4CoNi2Pt", "space_group": "R-3m", "property": "magnetocrystalline anisotropy and orbital moments", "method": {"name": "r²SCAN with spin–orbit coupling, in the projected form, by second variation, summed by tetrahedra", "program": "dft", "known_error": "On 20 ferromagnetic metals in our tests, given their measured structures and orders, it had the measured easy direction for 16 and the anisotropy constant within a factor of two for 10, but another order can reverse its sign. r²SCAN has no unique form for spins that can tilt. On 60 random magnets with small cells, in the DFT code but with smearing, older PAW data and coarser k-meshes, the spin–orbit part in its multicollinear form, which we trust less, differed from the projected form's by a median of 21%, and had the other sign for 6. In the projected form, second variation came within 10% of self-consistent runs for 56 of the 58 of those that had both."}, "notes": ["With so heavy an element, second variation can be a third off a self-consistent result.", "The anisotropy is for 0 K, and includes the dipolar energy. We haven't tested the orbital moments against measurements.", "An element's sites are numbered as they come in the structure.", "The remaining notes are on the crystal's structure and ground state.", "r²SCAN puts the magnetic metals Cr, Fe and Co too low in energy beside many of their compounds, so one that has been made can seem unstable, most of all where that element is among its competing phases.", "r²SCAN can give a metal moments that are too large, or that the real one lacks, and can choose the wrong order."], "structure": {"cell": {"a": 4.509, "c": 22.136}, "sites": [["Sc", "6c", 0, 0, 0.1225], ["Sc", "6c", 0, 0, 0.3727], ["Co", "3a", 0, 0, 0], ["Ni", "6c", 0, 0, 0.2508], ["Pt", "3b", 0, 0, 0.5]], "relaxed_in": "r²SCAN", "starting_structure": "a calculated one from the Alexandria database"}, "values": {"anisotropy_constant_MJ_per_m3": 0.19, "anisotropy_energy_meV_per_magnetic_atom": 0.15, "easy_axis": "c", "direction_is_clear_of_the_k_point_error": true, "orbital_moments_μB": {"spins along c": {"Sc2": -0.008, "Co": 0.051, "Ni": 0.034}, "spins along a": {"Sc2": -0.003, "Co": 0.05, "Ni": 0.034}}}, "ground_state": {"method": "r²SCAN", "program": "dft", "energy_above_hull_meV_per_atom": 10, "magnetic_order": "antiferromagnetic"}, "notes_on_the_results": {"notes": ["In the calculated order, spins are parallel out to 4.51 Å, and opposed in half of the Co–Co pairs at 7.82 Å and in half at 9.02 Å. The real crystal's pattern can be another.", "Spin–orbit coupling is added to the collinear state by second variation. In r²SCAN the spin moments within atomic spheres are Sc1 ±0.08, Sc2 ±0.14, Co ±1.45, Ni ±0.51 μB. The magnetic atoms are taken to be those of Co.", "The easy axis is c. Spins at right angles to it, along a, cost 0.153 meV per magnetic atom more, so K = 0.189 MJ/m³, to within about 0.040 from the k-points and how they are summed.", "In meV per magnetic atom, the energy along a less that along c is made of +0.161 from spin–orbit coupling in second variation with smearing, −0.001 from removing the smearing and −0.007 from the dipolar fields between the atoms (without a sample's shape). Half the change in each element's spin–orbit energy is Sc +0.002, Co +0.022, Ni −0.030, Pt +0.156. That splits what two elements cause together equally between them, and would add up to the first part if second order were exact.", "Orbital moments are means over a site's atoms, projected on orthogonalised (Löwdin) atomic orbitals, in second variation, and positive where parallel to the atom's spin.", "The dipolar part is summed over the spin density of the run without spin–orbit coupling. It leaves out each atom's field on itself, taking an atom to be all the points that lie nearest to it.", "In its projected form, r²SCAN sees the spin density only along the direction that is being tested, so a tilt of the spins away from that direction has no exchange field.", "The finest k-mesh has 3,456 points. The directions' energies are summed on it by tetrahedra, which have no smearing but converge more slowly with the k-mesh. The density, the spin and orbital moments and the elements' shares have a Gaussian smearing of 0.1 eV. The PAW data and the cutoff, of 627 eV, are the defaults of the DFT code."]}, "run_times": {"this_property": ["r²SCAN single point (16 atoms, 128 k-points, spin-polarised): 65 s on 4 vCPUs (Intel Xeon).", "NumPy and SciPy, dipolar sum over the spin density: 16 s on 4 vCPUs (Intel Xeon).", "r²SCAN single point with force-theorem magnetic anisotropy, continued from the converged state, 3 runs (16 atoms, 128 k-points, spin-polarised): from 2.2 min to 17 min (3,456-point k-mesh for the non-self-consistent bands) on 4 vCPUs (Intel Xeon), summing to 26 min.", "Together these used 1.8 vCPU-hours."]}}